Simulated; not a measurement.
{"formula": "RbAg5S3", "space_group": "P-62c", "property": "effective masses", "method": {"name": "r²SCAN without spin–orbit coupling or phonons, as the bare bands' conductivity masses, averaged over each edge's carriers at 300 K", "program": "The DFT code and BoltzTraP2 26.3.1", "known_error": "In our tests against HSE06 with spin–orbit coupling, r²SCAN's mean masses were 8% off for the electrons of 12 semiconductors and 13% off for the holes of nine, which were mostly too light."}, "notes": ["A carrier's mass is the harmonic mean over directions.", "The distance to the next band is the least at one k-point, among the states within 0.1 eV of the edge.", "Spin–orbit coupling splits a degenerate valence top, and can make the holes' density-of-states mass lighter.", "The remaining notes are on the crystal's structure and ground state.", "r²SCAN puts Cu's and Ag's filled d levels too high, so such a compound's gap is typically 0.6 to 1.1 eV too narrow, and can close."], "caution": "The crystal's structure or ground state is in some doubt; see the notes after the results.", "structure": {"cell": {"a": 13.515, "c": 8.055}, "sites": [["Rb", "2a", 0, 0, 0], ["Rb", "4f", "1/3", "2/3", 0.0008], ["Ag", "6g", 0.4695, 0, 0], ["Ag", "6h", 0.3033, 0.0049, 0.25], ["Ag", "6h", 0.3616, 0.3623, 0.25], ["Ag", "12i", 0.1512, 0.8181, 0.0003], ["S", "6h", 0.0898, 0.8665, 0.25], ["S", "6h", 0.11, 0.5322, 0.25], ["S", "6h", 0.442, 0.2211, 0.25]], "relaxed_in": "r²SCAN", "starting_structure": "a measured one from the Crystallography Open Database"}, "values": {"electron_mass_mₑ": 0.19, "electron_masses_by_direction_mₑ": {"in the ab plane": 0.21, "along c": 0.17}, "electron_density_of_states_mass_mₑ": 0.19, "effective_density_of_conduction_states_at_300_K_per_cm3": 2e+18, "conduction_bottom_at": "Γ", "distance_to_the_next_conduction_band_eV": 0.7, "hole_mass_mₑ": 1.2, "hole_masses_by_direction_mₑ": {"in the ab plane": 0.92, "along c": 2.6}, "hole_density_of_states_mass_mₑ": 2.0, "effective_density_of_valence_states_at_300_K_per_cm3": 7.2e+19, "valence_top_at": "Γ", "distance_to_the_next_valence_band_eV": 0.0}, "ground_state": {"method": "r²SCAN", "program": "dft", "energy_above_hull_meV_per_atom": 0, "magnetic_order": "none"}, "notes_on_the_results": {"notes": ["Two bands meet at the valence top, to within 5 meV.", "The remaining notes are on the crystal's structure and ground state.", "Learned potentials relaxed some other structures of this formula and put them higher, and DFT didn't calculate them, so one may still be lower."]}, "run_times": {"this_property": ["r²SCAN single point with band energies, 8 runs (54 atoms, 36 k-points): from 60 s (bands at 9 k-points) to 27 min (bands at 95 k-points) on 16 vCPUs, summing to 63 min.", "BoltzTraP2, band interpolation and Boltzmann transport (54 atoms, 7 bands, 162 irreducible k-points): 5 s on 4 vCPUs (AMD EPYC).", "Together these used 17 vCPU-hours."]}}